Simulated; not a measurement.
{"property": "hyperfine couplings of a paramagnetic defect, as ESR and ENDOR would see them", "host": "tetragonal SrTiO₃", "formula": "SrTiO3", "defect": "Pd on a site of Ti", "symbol": "Pd_Ti", "charge": -1, "spin_S": "1/2", "method": "Every coupling is calculated by DFT, and not measured, in the plane-wave PAW program VASP 6.6.1 (a patched build), with the tensors as in Szász, Hornos, Marsman and Gali (Phys. Rev. B 88, 075202). Each is under its method's name: the screened hybrid HSE06; DD-PBE0, an unscreened hybrid with a share of 1/ε∞ = 0.177 of exact exchange (with ε∞ from r²SCAN in our DFT code); the meta-GGA r²SCAN; or the GGA PBEsol. With less exact exchange a trapped carrier tends to spread further. The cell has 130 sites, on r²SCAN's lattice from our DFT code, with the Γ point alone, a cutoff of 400 eV and the PAW files O, Pd_sv_GW, Sr_sv_GW and Ti_sv. The starting structure and the spin came from an earlier search over sites, shapes and spins, in r²SCAN and HSE06 in our DFT code. HSE06 relaxed it at that spin, aiming at forces under 0.05 eV/Å. Each method was then made self-consistent at that one structure and spin, from HSE06's orbitals. The contact term includes VASP's perturbative term for the core's polarisation at O, Pd and Ti, which VASP finds with a GGA's potential in every method. It leaves out the frozen core's polarisation at Sr. No quadrupole coupling is given for Pd, as the field gradient there depends too much on the PAW file or on spin–orbit coupling. The calculation is scalar-relativistic, with no spin–orbit coupling, and so has no g shift and no orbital term. It has no vibrations either. Nuclear spins, moments and abundances are from EasySpin's table, after Stone (IAEA INDC(NDS)-0658 and 0650).", "lab_check": "For transition-metal guests' own nuclei, the method missed its check against 28 measured couplings: HSE06's median error in a coupling's size was 39%, with 8 within 30%. DD-PBE0's was 39%, r²SCAN's 51% and PBEsol's 48%. Even the 16 d³ and d⁵ ions of V to Fe, which have little orbital moment, were all too small in size in HSE06, by 30 to 57%. The 5 d⁷ and d⁸ ions of Co, Ni and Cu, whose orbital term is left out, were all too large, by 15 to 216%. For nuclei other than transition-metal guests' own, the method passed its check against 73 measured couplings of 45 centres: HSE06's median error in a coupling's size was 7%, with 65 within 30%. DD-PBE0's was 7%, r²SCAN's 10% and PBEsol's 19%. HSE06's median error in 16 measured quadrupole couplings' sizes was 8%, and 58 of 71 centres had the point group of their source's model. Signs weren't checked, and many of the measured values were read from abstracts or from others' tables. Another 8 measured centres have no finished calculation.", "known_error": "In tests in HSE06 on a few centres, the largest coupling of the atom with the most spin changed by up to 7% in a cell twice as large (5 centres, in SiC, AlN, Si₃N₄ and HfO₂), by up to 3% with a higher cutoff and finer grids (9 centres), and by under 1% when relaxed further (10). In the first two of those tests, weaker couplings changed by up to 11% and 6%. All of those were at the Γ point. For five more centres in smaller cells of InGaZnO₄, In₂O₃ and ZnO, three of them at a mean-value point, the higher cutoff and finer grids changed none by over 4%. In narrower gaps the spin reaches further, and the errors are larger: for Se⁺ in Si, in PBEsol, 512 sites on a mesh changed the nearest Si's coupling by about 20%, and a weaker one by over a factor of two. Each PAW file was tested on a few small radicals or free ions, against all-electron X2C in PySCF in the same functional, with the coupling's operator by our own code. Each isotope below has VASP's error in a for the worst test with s-like spin, and for the worst with pure p or d spin, whose a comes from polarisation alone, where there was such a test. Those errors are percentages of the all-electron HSE06 value, and a positive one lies on the side away from zero. With p or d spin, much of r²SCAN's and PBEsol's difference from HSE06 in a is this error in the core's treatment, so b and the atoms' spins compare the functionals more fairly. The field gradients weren't tested in that way. Quadrupole couplings of B, Zn, Ga, Ge and In may be somewhat off. Searching 47 defects again, with three times the random moves, found a state that was over 0.1 eV lower at 5 of their 154 stable charges (3%), all in oxides.", "definitions": "Couplings are for H = S·A·I, with the state's whole spin S, and include the sign of the isotope's magnetic moment. The isotropic part a is the contact term. The axial part b is half of the dipolar principal value of largest size, so an axial tensor has a + 2b along its axis and a − b across it. At g = 2, 28.0 MHz splits a line by 1 mT. Vzz is the electric field gradient's principal value of largest size, and η is |Vxx − Vyy|/|Vzz|. In the methods other than HSE06, b and Vzz are from the principal values whose axes lie nearest to HSE06's. An atom's spin is the net spin, in electrons, of all the space that is nearer to it than to any other atom, so a vacancy's is shared among its neighbours. The parts by angular momentum are those within its PAW sphere, which misses much of a diffuse orbital and can take in some of a neighbour's. Places are in Å from the defect's middle. They and the axes are in the Cartesian frame of the primitive cell below. A small v is a vacancy.", "notes": ["Spin lies in the d shell of Pd. Except in high-spin d⁵ and octahedral d³, the missing orbital term can change its couplings by up to a factor of three, or even their sign.", "A list of an atom's neighbours stops at twelve, so more can lie within its range of lengths.", "In the search for starts, HSE06's perfect cell of this host gained energy by distorting, so some of the distortion here may be the host's own."], "structure_in_HSE06": {"in_words": "One Pd lies on a 6-fold site of Ti, with 6 O at 1.99 to 2.13 Å.", "atoms_as_element_x_y_z_spin": ["Pd 0.00 0.00 0.00 0.63", "O 1.29 -1.52 -0.03 0.01", "O 0.03 0.09 -2.00 0.02", "O -1.31 1.52 0.04 0.01", "O -0.05 -0.10 2.01 0.02", "O 1.61 1.39 0.13 0.11", "O -1.64 -1.36 -0.07 0.11", "Sr -2.73 0.00 1.92 0.00", "Sr 0.03 -2.76 1.91 0.00", "Sr 0.04 2.76 1.91 0.00", "Sr -2.71 0.00 -1.99 0.00", "Sr 0.03 -2.74 -1.98 0.00", "Sr 0.04 2.74 -1.98 0.00", "Sr 2.79 0.00 1.92 0.00", "Sr 2.75 0.00 -1.97 0.00"]}, "spin_on_all_atoms_by_element": {"HSE06": {"O": 0.29, "Pd": 0.63, "Sr": -0.01, "Ti": 0.08}, "DD-PBE0": {"O": 0.3, "Pd": 0.61, "Sr": -0.01, "Ti": 0.09}, "r²SCAN": {"O": 0.29, "Pd": 0.61, "Sr": -0.01, "Ti": 0.1}, "PBEsol": {"O": 0.35, "Pd": 0.54, "Sr": -0.01, "Ti": 0.11}}, "isotopes": {"¹⁰⁵Pd": {"I": "5/2", "γ/2π_MHz/T": -1.959, "Q_barn": 0.66, "natural_abundance_percent": 22.33, "tests_on_radicals": {"with pure d spin": {"all_electron_a_in_HSE06_MHz": 134, "VASP's_error_percent": {"HSE06": 2, "r²SCAN": 11, "PBEsol": 0}}}}, "¹⁷O": {"I": "5/2", "γ/2π_MHz/T": -5.774, "Q_barn": -0.0256, "natural_abundance_percent": 0.038, "tests_on_radicals": {"with s-like spin": {"all_electron_a_in_HSE06_MHz": -275, "VASP's_error_percent": {"HSE06": 3, "r²SCAN": 15, "PBEsol": 6}}, "with pure p spin": {"all_electron_a_in_HSE06_MHz": -58.8, "VASP's_error_percent": {"HSE06": 5, "r²SCAN": 69, "PBEsol": 19}}, "VASP's_error_in_b_in_HSE06_percent": 2}}, "⁴⁷Ti": {"I": "5/2", "γ/2π_MHz/T": -2.404, "Q_barn": 0.302, "natural_abundance_percent": 7.44, "tests_on_radicals": {"with pure d spin": {"all_electron_a_in_HSE06_MHz": 54.8, "VASP's_error_percent": {"HSE06": 21, "r²SCAN": -7}}, "with s-like spin": {"all_electron_a_in_HSE06_MHz": -40.1, "VASP's_error_percent": {"HSE06": -18, "r²SCAN": 28, "PBEsol": -20}}, "VASP's_error_in_b_in_HSE06_percent": 6}}, "⁸⁷Sr": {"I": "9/2", "γ/2π_MHz/T": -1.851, "Q_barn": 0.305, "natural_abundance_percent": 7.0, "tests_on_radicals": {"with s-like spin": {"all_electron_a_in_HSE06_MHz": -405, "VASP's_error_percent": {"HSE06": -2, "r²SCAN": 24, "PBEsol": -1}}, "VASP's_error_in_b_in_HSE06_percent": 8}}}, "about_the_shells": "No symmetry was imposed on the runs. The approximate point group has those of the crystal's operations that keep the nearby atoms within 0.07 Å (0.2 Å in a flexible network, if its bonds match), and the main spins and their couplings within 15%, in HSE06 or on a mesh if one was run. Spins and tensors are averaged over it, since the supercell and its k-point often have less symmetry than the defect. Where they split like nuclei by more than that, the group found is too low. A shell is the nuclei of one element that lie about as far from the defect's middle and whose principal values match within about 5% of the largest, by symmetry or by chance. Its values are their mean, and its place, neighbours and axis are those of one of them. Only the defect's own atoms, those with the most spin and the most strongly coupled are given, and none that lies nearly as close to the defect's image in the next cell. The values are for one frozen structure, whose spin can be gathered on fewer atoms than ESR finds. A real centre that hops or tunnels between like distortions shows their average, and one on another of the host's sites may differ.", "approximate_point_group": "C1", "shells": [{"nucleus": "¹⁰⁵Pd", "count": 1, "role": "the defect's own and the one with the most spin in HSE06", "place_Å": "0.00 0.00 0.00", "neighbours": "6 O at 1.99 to 2.13 Å", "spin_on_each_atom": {"HSE06": 0.634, "DD-PBE0": 0.614, "r²SCAN": 0.61, "PBEsol": 0.544}, "spin_in_its_sphere_in_HSE06": {"s": 0.001, "p": -0.003, "d": 0.637}, "isotropic_a_MHz": {"HSE06": 71.7, "DD-PBE0": 64.0, "r²SCAN": 81.9, "PBEsol": 34.2}, "core's_part_of_a_in_HSE06_MHz": 24.7, "axial_b_MHz": {"HSE06": -39.1, "DD-PBE0": -38.1, "r²SCAN": -35.0, "PBEsol": -34.5}, "principal_values_in_HSE06_MHz": [116, 106, -6.51], "axis_of_b_in_HSE06": "0.76 0.65 0.05"}, {"nucleus": "¹⁷O", "count": 2, "place_Å": "1.61 1.39 0.13", "from_the_nearest_atom_with_the_most_spin_Å": 2.13, "neighbours": "1 Ti at 1.82 Å, 1 Pd at 2.13 Å and 3 Sr at 2.56 to 2.76 Å", "spin_on_each_atom": {"HSE06": 0.111, "DD-PBE0": 0.113, "r²SCAN": 0.115, "PBEsol": 0.124}, "spin_in_its_sphere_in_HSE06": {"s": 0.012, "p": 0.093}, "isotropic_a_MHz": {"HSE06": -104, "DD-PBE0": -101, "r²SCAN": -104, "PBEsol": -92.0}, "core's_part_of_a_in_HSE06_MHz": 14.2, "axial_b_MHz": {"HSE06": -17.7, "DD-PBE0": -18.1, "r²SCAN": -18.3, "PBEsol": -18.9}, "principal_values_in_HSE06_MHz": [-140, -86.5, -86.4], "axis_of_b_in_HSE06": "0.76 0.65 0.07", "quadrupole_coupling_eQVzz/h_MHz": {"HSE06": -2.4, "DD-PBE0": -2.42, "r²SCAN": -2.44, "PBEsol": -2.51}, "η_in_HSE06": 0.09}, {"nucleus": "¹⁷O", "count": 1, "place_Å": "-0.05 -0.10 2.01", "from_the_nearest_atom_with_the_most_spin_Å": 2.01, "neighbours": "1 Ti at 1.88 Å, 1 Pd at 2.01 Å and 4 Sr at 2.67 to 2.86 Å", "spin_on_each_atom": {"HSE06": 0.018, "DD-PBE0": 0.018, "r²SCAN": 0.017, "PBEsol": 0.022}, "spin_in_its_sphere_in_HSE06": {"s": 0.002, "p": 0.014}, "isotropic_a_MHz": {"HSE06": -21.4, "DD-PBE0": -21.0, "r²SCAN": -22.3, "PBEsol": -19.9}, "core's_part_of_a_in_HSE06_MHz": 2.2, "axial_b_MHz": {"HSE06": -3.43, "DD-PBE0": -3.52, "r²SCAN": -3.19, "PBEsol": -3.73}, "principal_values_in_HSE06_MHz": [-28.2, -18.0, -17.9], "axis_of_b_in_HSE06": "-0.01 -0.05 1.00", "quadrupole_coupling_eQVzz/h_MHz": {"HSE06": -5.02, "DD-PBE0": -4.96, "r²SCAN": -4.93, "PBEsol": -4.78}, "η_in_HSE06": 0.01}, {"nucleus": "¹⁷O", "count": 1, "place_Å": "0.03 0.09 -2.00", "from_the_nearest_atom_with_the_most_spin_Å": 2.0, "neighbours": "1 Ti at 1.93 Å, 1 Pd at 2.00 Å and 4 Sr at 2.65 to 2.83 Å", "spin_on_each_atom": {"HSE06": 0.019, "DD-PBE0": 0.02, "r²SCAN": 0.018, "PBEsol": 0.024}, "spin_in_its_sphere_in_HSE06": {"s": 0.002, "p": 0.016}, "isotropic_a_MHz": {"HSE06": -19.9, "DD-PBE0": -19.4, "r²SCAN": -20.7, "PBEsol": -17.8}, "core's_part_of_a_in_HSE06_MHz": 2.42, "axial_b_MHz": {"HSE06": -3.78, "DD-PBE0": -3.9, "r²SCAN": -3.52, "PBEsol": -4.18}, "principal_values_in_HSE06_MHz": [-27.5, -16.2, -16.1], "axis_of_b_in_HSE06": "0.02 0.00 1.00", "quadrupole_coupling_eQVzz/h_MHz": {"HSE06": -5.86, "DD-PBE0": -5.81, "r²SCAN": -5.78, "PBEsol": -5.62}, "η_in_HSE06": 0.02}, {"nucleus": "¹⁷O", "count": 1, "place_Å": "-1.31 1.52 0.04", "from_the_nearest_atom_with_the_most_spin_Å": 2.0, "neighbours": "1 Ti at 1.89 Å, 1 Pd at 2.00 Å and 4 Sr at 2.63 to 2.89 Å", "spin_on_each_atom": {"HSE06": 0.012, "DD-PBE0": 0.013, "r²SCAN": 0.012, "PBEsol": 0.018}, "spin_in_its_sphere_in_HSE06": {"s": 0.002, "p": 0.01}, "isotropic_a_MHz": {"HSE06": -16.6, "DD-PBE0": -16.4, "r²SCAN": -17.4, "PBEsol": -15.8}, "core's_part_of_a_in_HSE06_MHz": 1.57, "axial_b_MHz": {"HSE06": -2.71, "DD-PBE0": -2.84, "r²SCAN": -2.53, "PBEsol": -3.27}, "principal_values_in_HSE06_MHz": [-22.0, -13.9, -13.8], "axis_of_b_in_HSE06": "-0.69 0.72 0.00", "quadrupole_coupling_eQVzz/h_MHz": {"HSE06": -5.33, "DD-PBE0": -5.27, "r²SCAN": -5.23, "PBEsol": -5.04}, "η_in_HSE06": 0.04}, {"nucleus": "¹⁷O", "count": 1, "place_Å": "1.29 -1.52 -0.03", "from_the_nearest_atom_with_the_most_spin_Å": 1.99, "neighbours": "1 Ti at 1.94 Å, 1 Pd at 1.99 Å and 4 Sr at 2.62 to 2.89 Å", "spin_on_each_atom": {"HSE06": 0.011, "DD-PBE0": 0.012, "r²SCAN": 0.009, "PBEsol": 0.016}, "spin_in_its_sphere_in_HSE06": {"s": 0.002, "p": 0.009}, "isotropic_a_MHz": {"HSE06": -15.7, "DD-PBE0": -15.6, "r²SCAN": -16.6, "PBEsol": -15.3}, "core's_part_of_a_in_HSE06_MHz": 1.33, "axial_b_MHz": {"HSE06": -2.53, "DD-PBE0": -2.64, "r²SCAN": -2.18, "PBEsol": -2.9}, "principal_values_in_HSE06_MHz": [-20.8, -13.2, -13.2], "axis_of_b_in_HSE06": "-0.66 0.75 0.04", "quadrupole_coupling_eQVzz/h_MHz": {"HSE06": -6.09, "DD-PBE0": -6.04, "r²SCAN": -6.01, "PBEsol": -5.84}, "η_in_HSE06": 0.02}, {"nucleus": "⁴⁷Ti", "count": 1, "place_Å": "-2.74 -2.78 -0.06", "from_the_nearest_atom_with_the_most_spin_Å": 3.91, "neighbours": "6 O at 1.80 to 2.06 Å", "spin_on_each_atom": {"HSE06": 0.03, "DD-PBE0": 0.032, "r²SCAN": 0.036, "PBEsol": 0.04}, "spin_in_its_sphere_in_HSE06": {"s": 0.003, "p": 0.005, "d": 0.031}, "isotropic_a_MHz": {"HSE06": -9.79, "DD-PBE0": -9.93, "r²SCAN": -11.9, "PBEsol": -10.2}, "core's_part_of_a_in_HSE06_MHz": 1.89, "axial_b_MHz": {"HSE06": -1.53, "DD-PBE0": -1.62, "r²SCAN": -1.69, "PBEsol": -1.94}, "principal_values_in_HSE06_MHz": [-12.8, -8.44, -8.08], "axis_of_b_in_HSE06": "0.55 0.83 -0.05", "quadrupole_coupling_eQVzz/h_MHz": {"HSE06": -26.5, "DD-PBE0": -26.2, "r²SCAN": -25.9, "PBEsol": -25.0}, "η_in_HSE06": 0.14}, {"nucleus": "⁸⁷Sr", "count": 1, "place_Å": "2.79 0.00 1.92", "from_the_nearest_atom_with_the_most_spin_Å": 3.39, "neighbours": "12 O at 2.56 to 2.90 Å", "spin_on_each_atom": {"HSE06": -0.001, "DD-PBE0": -0.001, "r²SCAN": -0.001, "PBEsol": -0.001}, "spin_in_its_sphere_in_HSE06": {"d": -0.001}, "isotropic_a_MHz": {"HSE06": 0.51, "DD-PBE0": 0.51, "r²SCAN": 0.81, "PBEsol": 0.56}, "axial_b_MHz": {"HSE06": -0.04, "DD-PBE0": -0.04, "r²SCAN": -0.03, "PBEsol": -0.04}, "principal_values_in_HSE06_MHz": [0.55, 0.54, 0.42], "quadrupole_coupling_eQVzz/h_MHz": {"HSE06": -12.7, "DD-PBE0": -12.6, "r²SCAN": -12.8, "PBEsol": -11.7}, "η_in_HSE06": 0.95}], "agreement_between_methods": {"about": "Each is against HSE06. The overlap is 1 − Σ|s − s′|/Σ(|s| + |s′|) over all atoms, and is 1 where their spins are the same. The counts and the mean are over the shells above that have a principal value of 5 MHz or more in HSE06, and the mean is of the changes' sizes, in the principal value whose axis lies nearest to that of HSE06's largest.", "DD-PBE0": {"overlap_of_the_atoms'_spins": 0.98, "shells_with_the_same_sign_of_a": "7 of 7", "same_strongest_shell": true, "mean_change_in_the_largest_principal_value_percent": 2}, "r²SCAN": {"overlap_of_the_atoms'_spins": 0.97, "shells_with_the_same_sign_of_a": "7 of 7", "same_strongest_shell": true, "mean_change_in_the_largest_principal_value_percent": 4}, "PBEsol": {"overlap_of_the_atoms'_spins": 0.91, "shells_with_the_same_sign_of_a": "7 of 7", "same_strongest_shell": true, "mean_change_in_the_largest_principal_value_percent": 9}}, "host_crystal": {"space_group": "I4/mcm", "primitive_cell_Å": ["-5.5178 0.0000 0.0000", "0.0000 -5.5178 0.0000", "2.7589 2.7589 3.9129"], "supercell_matrix": [[-2, 1, 0], [-1, -1, 1], [2, 1, 3]], "nearest_image_Å": 12.3}, "run_times": ["a rough start in PBEsol or PBEsol+U, an HSE06 relaxation, and the couplings in HSE06 and then in the three other methods, in VASP (130 atoms): 5,074 s on 16 vCPUs (Intel Xeon)."]}